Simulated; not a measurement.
{"material": "amorphous SiO₂/largely crystalline HfO₂ with an oxide layer of 75% Th and 25% B", "family": "dipole layers between amorphous silica and largely crystalline hafnia", "design": {"dopant": "B", "codopant": "Th", "share": 75}, "added_cations_1e14_per_cm2": {"B": 1.81, "Th": 5.44}, "method": "Learned potentials made this structure. NEP89 quenched the two films, and PET-MAD relaxed them, and then, with every mass set to 25 u, melted the middle of the stack at 5000 K, held it at 3200 K for 4.5 ps, cooled it to 1400 K in 9 ps and then to 100 K, and relaxed it. r²SCAN at 500 eV (PAW, Γ point, dipole correction) then relaxed it for up to 12 steps, towards 0.12 eV/Å. Atoms tagged 0 stayed where the potentials put them, and those tagged 2 moved as one body. The undoped stacks' and crystalline oxides' values were calculated beforehand in the DFT code, with the same PAW files. A threshold shift is the vacuum step of a blank, which is the same stack with a layer of HfO₂, less this stack's.", "check_against_measurements": "This method missed its check: for six elements, differences between mean shifts were 0.32 V off, where 0.25 was allowed and predicting no change gives 0.44. That supports a large change's direction, and not its size. The other quantities are unchecked. No measured shift was compared for B. No measured shift was compared for Th.", "limits": "There is no silicon channel, gate metal or fixed charge, and the layer was put at the interface by hand. The potentials have no explicit long-range electrostatics. PET-MAD's energies favour large dipoles more than r²SCAN's do, so it probably exaggerates differences between layers. The slab's free faces can set its gap. The melt's height is fixed by an assumed volume for each oxide, which the added thickness mostly repeats.", "note": "This is one small glass. Its step scatters from glass to glass by 0.6 to 1.2 V, depending on the layer, so only the mean of many is a prediction. A state's shares are as the DFT code divides it among the atoms, and another division would give other shares.", "zero_of_the_shifts": "The blank only adds HfO₂ to HfO₂, which should shift nothing, yet its vacuum step lies 0.26 ± 0.05 V from that of the stack with no layer, for an unknown cause. So the zero of these shifts is unsure by about that much, and those from the blank were mostly more negative than the measured ones.", "threshold_shift_of_all_cells_V": {"mean": -0.376, "standard_error": 0.064, "cells": 128, "mean_from_the_stack_with_no_layer": -0.111}, "r2SCAN": {"vacuum_step_hafnia_less_silica_eV": -1.271, "slab_gap_eV": 3.726, "highest_filled_state_shares": {"O": 0.93, "Si": 0.0, "Hf": 0.03, "B": 0.0, "Th": 0.04}, "lowest_empty_state_shares": {"O": 0.39, "Si": 0.0, "Hf": 0.51, "B": 0.0, "Th": 0.1}, "threshold_shift_V": -0.419, "largest_force_left_eV_per_angstrom": 0.198, "dopants": {"B": {"effective_coordination_number": 2.99, "oxygen_bond_angstrom": 1.373, "share_of_its_oxygens_on_Si": 0.0, "share_of_its_oxygens_on_Hf": 1.0}, "Th": {"effective_coordination_number": 5.76, "oxygen_bond_angstrom": 2.366, "share_of_its_oxygens_on_Si": 0.28, "share_of_its_oxygens_on_Hf": 0.75}}, "Si_O_Si_bridges": 44, "oxygens_on_one_Si": 8, "O_O_bonds": 0}, "structure_from_the_learned_potentials": {"cell_angstrom": [10.5, 10.5, 29.0], "elements": "O O O O O O O O O Si O O Si Si O Si Si Si O O O O O O O Si O O O O O Si O O O O O O O O O O Si Si Si O Si O O O Si O O O Si Si O O Si Si Si O Si O Si Si O O Si O Si Si O Hf O O O O O O O Hf Hf O O O Hf Hf O Hf O O O Hf Hf O Hf O O O Hf O O O O O O Hf O O O O Hf O O Hf O Hf Hf O O O O Hf O Hf O O O O O Hf O Hf Hf O Hf Hf O Hf O Hf O O B O O O O O B O O O Th Th O O Th Th O Th O O O O Th", "tags": "10010001001010111010110111011000110111100011001000000010111011111011000022212112122111212112221111111212121121222111112212211211122222122122212211111111111111111111111", "positions_angstrom": [[2.403, 2.412, 10.089], [7.977, 2.748, 6.662], [0.426, 9.484, 7.244], [7.166, 9.758, 14.916], [2.584, 2.646, 5.534], [4.185, 0.449, 5.995], [9.515, 9.741, 5.057], [1.548, 5.554, 9.643], [2.039, 4.202, 7.56], [7.746, 1.691, 7.857], [10.378, 7.926, 19.421], [6.371, 1.012, 7.4], [2.327, 1.021, 9.282], [0.568, 9.525, 5.618], [5.746, 3.965, 13.036], [5.27, 4.899, 9.469], [1.128, 4.814, 11.031], [9.56, 9.828, 8.032], [6.393, 10.454, 10.077], [1.297, 8.131, 5.12], [8.624, 6.192, 9.894], [3.759, 0.324, 9.543], [8.597, 4.931, 5.42], [0.065, 9.714, 12.095], [7.502, 2.22, 9.355], [3.448, 3.129, 11.061], [0.085, 3.268, 6.032], [8.123, 4.87, 12.017], [5.778, 5.642, 10.852], [8.351, 9.051, 7.276], [9.152, 0.88, 7.862], [5.559, 10.349, 6.653], [4.106, 2.185, 12.233], [8.614, 7.431, 12.381], [2.138, 6.81, 7.296], [0.987, 0.361, 9.894], [9.571, 9.286, 9.55], [2.623, 4.41, 11.669], [0.16, 5.959, 11.738], [9.245, 4.48, 8.004], [2.243, 1.184, 7.686], [7.773, 6.522, 7.371], [9.061, 6.206, 11.465], [4.072, 8.782, 12.227], [9.147, 3.828, 6.496], [1.614, 5.299, 5.237], [5.6, 2.328, 12.849], [8.038, 7.598, 5.035], [1.598, 0.23, 5.284], [6.657, 4.666, 8.631], [1.607, 3.85, 6.042], [4.051, 5.562, 8.554], [10.165, 6.702, 6.4], [6.602, 9.758, 5.514], [7.379, 1.155, 10.563], [1.216, 6.734, 5.961], [1.474, 1.05, 16.035], [5.401, 9.438, 12.978], [4.995, 9.78, 9.492], [2.69, 1.112, 6.117], [6.517, 5.213, 12.238], [3.841, 7.285, 12.789], [10.171, 10.292, 10.68], [4.528, 8.697, 10.624], [5.64, 10.128, 14.42], [8.066, 5.465, 8.552], [4.691, 3.518, 10.084], [3.396, 0.145, 18.062], [8.619, 6.443, 5.998], [5.19, 9.317, 7.885], [2.451, 5.576, 8.308], [8.099, 9.102, 5.664], [5.644, 3.994, 22.148], [4.175, 7.494, 23.535], [2.879, 2.247, 23.91], [2.81, 9.689, 12.685], [5.321, 9.244, 23.961], [6.962, 5.845, 20.23], [1.586, 9.534, 20.145], [8.174, 3.995, 21.958], [4.742, 4.818, 19.124], [6.761, 5.744, 22.439], [1.51, 2.247, 22.436], [1.763, 2.161, 20.142], [0.23, 3.541, 15.618], [6.339, 6.378, 15.886], [1.512, 9.246, 22.433], [3.412, 8.891, 16.985], [0.073, 2.244, 23.962], [3.055, 0.661, 19.899], [10.453, 8.119, 14.777], [2.88, 9.249, 23.908], [2.878, 5.75, 23.909], [4.175, 0.494, 23.538], [8.29, 3.999, 19.74], [6.959, 2.306, 20.2], [3.204, 3.972, 19.906], [9.427, 5.694, 20.077], [7.322, 9.298, 20.296], [5.876, 1.308, 14.123], [8.133, 0.666, 19.882], [2.925, 7.496, 21.951], [9.524, 0.066, 18.616], [5.32, 5.743, 23.961], [4.631, 7.727, 17.886], [8.129, 5.747, 23.915], [7.295, 4.308, 17.836], [0.886, 6.416, 15.444], [0.394, 3.996, 22.149], [1.617, 8.491, 17.978], [0.396, 7.496, 22.148], [0.073, 9.246, 23.961], [9.426, 7.495, 23.541], [7.943, 3.205, 14.85], [2.66, 7.606, 15.473], [8.991, 4.295, 16.408], [9.434, 2.278, 19.941], [0.396, 5.978, 18.746], [4.174, 3.993, 23.539], [8.175, 0.496, 21.956], [9.444, 1.035, 14.184], [8.131, 2.247, 23.916], [8.176, 7.494, 21.957], [2.094, 2.781, 15.172], [4.174, 5.146, 16.732], [6.762, 2.246, 22.441], [4.299, 2.187, 19.664], [2.193, 4.994, 14.62], [6.506, 1.202, 16.996], [2.924, 0.496, 21.952], [5.647, 0.496, 22.149], [9.427, 0.494, 23.539], [0.396, 0.496, 22.145], [1.51, 5.747, 22.435], [5.929, 6.208, 17.928], [5.321, 2.244, 23.965], [6.763, 9.245, 22.438], [7.867, 1.292, 15.483], [5.649, 7.494, 22.148], [9.425, 3.995, 23.542], [8.13, 9.248, 23.914], [8.271, 7.468, 19.867], [2.922, 3.996, 21.954], [0.072, 5.746, 23.963], [1.012, 8.721, 19.168], [8.913, 0.817, 10.987], [6.807, 1.95, 11.845], [4.034, 2.731, 15.579], [1.905, 5.769, 17.264], [0.171, 3.537, 11.274], [2.937, 4.88, 17.26], [10.018, 4.089, 18.267], [6.37, 6.377, 13.324], [9.42, 5.48, 14.578], [5.131, 2.708, 17.5], [9.777, 3.132, 13.292], [1.378, 2.065, 13.49], [2.661, 3.622, 17.829], [0.272, 1.771, 18.082], [8.116, 7.417, 14.561], [4.491, 9.794, 15.476], [1.027, 10.161, 13.97], [7.517, 7.377, 18.093], [9.918, 6.214, 16.884], [8.953, 2.141, 16.926], [1.79, 5.444, 20.116], [4.278, 6.053, 14.519]]}, "structure_after_r2SCAN": {"cell_angstrom": [10.5, 10.5, 29.0], "elements": "O O O O O O O O O Si O O Si Si O Si Si Si O O O O O O O Si O O O O O Si O O O O O O O O O O Si Si Si O Si O O O Si O O O Si Si O O Si Si Si O Si O Si Si O O Si O Si Si O Hf O O O O O O O Hf Hf O O O Hf Hf O Hf O O O Hf Hf O Hf O O O Hf O O O O O O Hf O O O O Hf O O Hf O Hf Hf O O O O Hf O Hf O O O O O Hf O Hf Hf O Hf Hf O Hf O Hf O O B O O O O O B O O O Th Th O O Th Th O Th O O O O Th", "tags": "10010001001010111010110111011000110111100011001000000010111011111011000022212112122111212112221111111212121121222111112212211211122222122122212211111111111111111111111", "positions_angstrom": [[2.376, 2.41, 10.064], [7.977, 2.748, 6.662], [0.426, 9.484, 7.244], [6.977, 9.715, 14.918], [2.584, 2.646, 5.534], [4.185, 0.449, 5.995], [9.515, 9.741, 5.057], [1.546, 5.601, 9.633], [2.039, 4.202, 7.56], [7.746, 1.691, 7.857], [10.025, 8.191, 19.03], [6.371, 1.012, 7.4], [2.339, 1.011, 9.277], [0.568, 9.525, 5.618], [5.71, 3.984, 12.922], [5.258, 4.886, 9.434], [1.126, 4.852, 11.009], [9.56, 9.828, 8.032], [6.411, 10.448, 10.074], [1.297, 8.131, 5.12], [8.66, 6.215, 9.858], [3.798, 0.368, 9.534], [8.597, 4.931, 5.42], [0.047, 9.678, 12.066], [7.505, 2.22, 9.36], [3.444, 3.117, 11.007], [0.085, 3.268, 6.032], [8.097, 4.839, 11.884], [5.729, 5.662, 10.788], [8.351, 9.051, 7.276], [9.152, 0.88, 7.862], [5.559, 10.349, 6.653], [4.102, 2.167, 12.179], [8.545, 7.431, 12.316], [2.138, 6.81, 7.296], [0.996, 0.334, 9.869], [9.536, 9.305, 9.552], [2.632, 4.406, 11.62], [0.167, 5.995, 11.737], [9.245, 4.48, 8.004], [2.243, 1.184, 7.686], [7.773, 6.522, 7.371], [9.054, 6.213, 11.446], [4.024, 8.754, 12.087], [9.147, 3.828, 6.496], [1.614, 5.299, 5.237], [5.574, 2.341, 12.84], [8.038, 7.598, 5.035], [1.598, 0.23, 5.284], [6.657, 4.666, 8.631], [1.607, 3.85, 6.042], [4.051, 5.562, 8.554], [10.165, 6.702, 6.4], [6.602, 9.758, 5.514], [7.38, 1.15, 10.564], [1.216, 6.734, 5.961], [1.456, 1.084, 15.806], [5.37, 9.358, 12.874], [5.008, 9.792, 9.468], [2.69, 1.112, 6.117], [6.522, 5.225, 12.13], [3.717, 7.257, 12.575], [10.186, 10.284, 10.669], [4.521, 8.664, 10.513], [5.499, 10.078, 14.308], [8.066, 5.465, 8.552], [4.692, 3.488, 10.031], [3.133, 0.029, 17.702], [8.619, 6.443, 5.998], [5.19, 9.317, 7.885], [2.451, 5.576, 8.308], [8.099, 9.102, 5.664], [5.388, 4.192, 21.64], [3.919, 7.692, 23.028], [2.623, 2.445, 23.402], [2.815, 9.731, 12.505], [5.065, 9.442, 23.453], [6.666, 6.12, 19.679], [1.277, 9.758, 19.668], [7.918, 4.194, 21.45], [4.581, 4.786, 18.732], [6.505, 5.942, 21.931], [1.254, 2.445, 21.928], [1.58, 2.307, 19.658], [0.111, 3.467, 15.354], [6.094, 6.375, 15.602], [1.256, 9.444, 21.925], [3.194, 8.779, 16.728], [-0.183, 2.442, 23.454], [2.895, 0.746, 19.442], [10.258, 8.149, 14.533], [2.624, 9.447, 23.4], [2.622, 5.948, 23.401], [3.919, 0.692, 23.03], [8.161, 4.116, 19.307], [6.681, 2.594, 19.693], [2.922, 4.083, 19.433], [9.16, 5.924, 19.604], [7.004, 9.51, 19.768], [5.797, 1.257, 14.09], [7.697, 0.836, 19.071], [2.669, 7.694, 21.443], [9.223, 0.173, 17.98], [5.064, 5.941, 23.453], [4.428, 7.77, 17.736], [7.873, 5.945, 23.407], [7.108, 4.414, 17.424], [0.685, 6.402, 15.024], [0.138, 4.195, 21.641], [1.404, 8.285, 17.748], [0.14, 7.694, 21.64], [-0.183, 9.444, 23.453], [9.17, 7.694, 23.033], [7.795, 3.059, 14.548], [2.394, 7.702, 15.112], [8.857, 4.335, 16.038], [9.148, 2.335, 19.453], [0.159, 6.241, 18.313], [3.918, 4.191, 23.031], [7.919, 0.694, 21.448], [9.342, 0.849, 14.24], [7.875, 2.446, 23.408], [7.92, 7.693, 21.449], [2.029, 2.816, 14.898], [3.92, 5.349, 16.446], [6.506, 2.444, 21.933], [4.08, 2.271, 19.166], [2.044, 4.955, 14.322], [6.55, 1.15, 17.265], [2.668, 0.694, 21.444], [5.391, 0.694, 21.641], [9.171, 0.692, 23.032], [0.14, 0.694, 21.637], [1.254, 5.945, 21.927], [5.756, 6.316, 17.648], [5.065, 2.443, 23.458], [6.507, 9.443, 21.93], [7.774, 1.206, 15.383], [5.393, 7.693, 21.64], [9.169, 4.193, 23.034], [7.874, 9.446, 23.406], [8.002, 7.72, 19.36], [2.666, 4.194, 21.446], [-0.184, 5.944, 23.455], [0.728, 8.835, 18.804], [8.943, 0.863, 11.007], [6.824, 1.927, 11.873], [4.026, 2.943, 15.231], [1.598, 5.786, 16.824], [0.14, 3.59, 11.158], [2.677, 4.966, 16.83], [9.873, 4.248, 17.912], [6.322, 6.4, 13.174], [9.298, 5.417, 14.268], [5.145, 2.918, 17.259], [9.636, 2.868, 13.025], [1.254, 1.971, 13.283], [2.469, 3.682, 17.353], [0.101, 1.901, 17.712], [7.978, 7.456, 14.523], [4.279, 9.774, 15.276], [1.083, 10.026, 13.927], [7.342, 7.56, 17.543], [9.649, 6.341, 16.469], [8.719, 2.345, 16.698], [1.576, 5.609, 19.624], [4.183, 5.914, 14.204]]}, "run_times": ["melt and quench of 2 cells with the learned potential PET-MAD, 64 runs (167 atoms): 2,367 to 5,486 s each on 4 vCPUs (AMD EPYC, Intel Xeon).", "r²SCAN relaxation, 128 runs (167 atoms): 151 to 1,305 s each on 16 vCPUs (AMD EPYC, Intel Xeon).", "HSE06 single point, 4 runs (167 atoms): 779 to 1,494 s each on 16 vCPUs (AMD EPYC, Intel Xeon)."]}